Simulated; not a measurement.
{"formula": "Ta4Nb4V", "space_group": "I4/mmm", "property": "orbital make-up of the electronic states", "method": {"name": "r²SCAN, with Löwdin's projections of the states", "program": "our DFT code", "known_error": "In our tests on 61 crystals, our DFT code and VASP agreed within 0.05 eV on a centre and 1 point on a share nine times in ten, but another choice of orbitals often changes a share by 10 to 60% of itself, and typically moves a centre by 0.1 eV, or by 0.3 for an early metal's d and 0.7 for a metal's p."}, "notes": ["Our DFT code projects the states on free atoms' orbitals, made orthogonal by Löwdin's method, and our own script averages over energy, so counts and shares are approximate.", "A shell's centre is the mean energy of the middle 80% of its filled states, over all its element's atoms, and its marks are the means around their 10% and 90% points. Its count includes its share of the bonds, so a formally empty shell has one too.", "Energies are from the Fermi level, and states are counted down to −17 eV. A shell may have gaps between its marks, so its centre is a mean and needn't be a level. Weight in a distant band can pull a mark far out, and the centre too.", "Densities of states are of both spins, and are converged to about 5%, except beside narrow peaks and in dips. Those at the Fermi level are averaged over about 0.1 eV, so beside a steep edge they take in its tail.", "The rest of the states lies in shells that aren't named, such as most elements' outer s, or in no orbital, as between the atoms. Most metals' empty p shells aren't projected on, so their neighbours' counts and shares take in part of that weight.", "These states are calculated without spin–orbit coupling, which would split Ta 5d.", "The remaining notes are on the crystal's structure and ground state.", "r²SCAN can give a metal moments that are too large, or that the real one lacks, and can choose the wrong order."], "structure": {"cell": {"a": 9.828, "c": 3.292}, "sites": [["Ta", "8h", 0.3369, 0.3369, 0], ["Nb", "8i", 0.3313, 0, 0], ["V", "2a", 0, 0, 0]], "relaxed_in": "r²SCAN", "starting_structure": "a calculated one from the Alexandria database"}, "values": {"filled_shells": {"Ta 5d": {"electrons_per_atom": 4.0, "centre_eV": -1.8, "lower_mark_eV": -3.6, "upper_mark_eV": -0.4}, "Nb 4d": {"electrons_per_atom": 4.3, "centre_eV": -1.68, "lower_mark_eV": -3.5, "upper_mark_eV": -0.3}, "V 3d": {"electrons_per_atom": 3.8, "centre_eV": -1.57, "lower_mark_eV": -3.2, "upper_mark_eV": -0.4}}, "states_at_the_fermi_level_per_eV_per_atom": 1.09, "mean_states_per_eV_per_atom_in_ranges_from_the_fermi_level": {"−1.5 to 0 eV": 1.42, "−0.3 to 0 eV": 1.31, "0 to 0.3 eV": 1.08, "0 to 1.5 eV": 0.65}, "shares_at_the_fermi_level_percent": {"Ta 5d": 39, "Nb 4d": 36, "V 3d": 9, "the rest": 16}, "states_at_the_fermi_level_per_eV_per_atom_of_its_element": {"Ta 5d": 0.94, "Nb 4d": 0.89, "V 3d": 0.92}}, "ground_state": {"method": "r²SCAN", "program": "our DFT code", "energy_above_hull_meV_per_atom": 28, "magnetic_order": "antiferromagnetic"}, "notes_on_the_results": {"notes": ["Within 1.5 eV of the Fermi level the density of states, per eV and atom and averaged over about 0.1 eV, is highest (1.75) at the lower end of that range. Within 1.5 eV of the Fermi level it is lowest (0.33) at +1.05 eV."]}, "run_times": {"this_property": ["Our DFT code, r²SCAN single point with density of states (18 atoms, 150 k-points, 1,100-point k-mesh for the density of states, spin-polarised): 2.0 min on 16 vCPUs (AMD EPYC)."]}}